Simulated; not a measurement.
{"formula": "C4H8Li2O8", "space_group": "P-1", "property": "lattice thermal conductivity", "of": {"temperature_K": 600}, "method": {"name": "the phonons' Boltzmann equation with three-phonon, four-phonon and isotope scattering, and wave-like tunnelling between branches, on forces from r²SCAN+rVV10", "program": "The DFT code, phono3py 4.13 and FourPhonon 1.3, with our own scripts for the force constants", "known_error": "In our tests near 300 K, some in PBEsol, crystals that were too anharmonic for this method or had imaginary modes came out at 0.3 to 4 times the measured value."}, "notes": ["An element's sites are numbered in the order in which the structure lists them.", "Wavevectors q are in the reciprocal axes of the conventional cell.", "The remaining notes are on the crystal's structure and ground state.", "The gap in r²SCAN+rVV10 is typically 20 to 30% too narrow, by our tests."], "caution": "Some of these results are doubtful; see the notes after them.", "values": {"conductivity_W_per_m_K": null}, "structure": {"cell": {"a": 6.07, "b": 7.18, "c": 8.918, "alpha": 103.93, "beta": 91.16, "gamma": 100.55}, "sites": [["Li", "2i", 0.1472, 0.3957, 0.395], ["Li", "2i", 0.1608, 0.0025, 0.7727], ["H", "2i", 0.0984, 0.2337, 0.1085], ["H", "2i", 0.1371, 0.7062, 0.8523], ["H", "2i", 0.1344, 0.5829, 0.1282], ["H", "2i", 0.2226, 0.1633, 0.5191], ["H", "2i", 0.2565, 0.9187, 0.1267], ["H", "2i", 0.4497, 0.3071, 0.5526], ["H", "2i", 0.4684, 0.4872, 0.1985], ["H", "2i", 0.4582, 0.0728, 0.3495], ["C", "2i", 0.1028, 0.7469, 0.3566], ["C", "2i", 0.2496, 0.6754, 0.2253], ["C", "2i", 0.3807, 0.8447, 0.1669], ["C", "2i", 0.4948, 0.2369, 0.9741], ["O", "2i", 0.0096, 0.1282, 0.6586], ["O", "2i", 0.0128, 0.7554, 0.812], ["O", "2i", 0.1002, 0.6702, 0.4693], ["O", "2i", 0.2851, 0.1837, 0.9679], ["O", "2i", 0.3381, 0.2349, 0.4668], ["O", "2i", 0.3872, 0.5641, 0.2811], ["O", "2i", 0.3858, 0.6446, 0.9132], ["O", "2i", 0.4654, 0.0236, 0.7185]], "relaxed_in": "r²SCAN+rVV10", "starting_structure": "a measured one from the Crystallography Open Database"}, "ground_state": {"method": "r²SCAN+rVV10", "program": "dft", "energy_above_hull_meV_per_atom": 91, "magnetic_order": "none"}, "notes_on_the_results": {"notes": ["The conductivity isn't settled, since the calculation gives its phonons a mean width of 20.1% of their frequencies, counting none as over 100%, which is too wide for the method, whose limit is 8%. That width may be the method's error, since the crystal has stiff bonds, with phonons up to 3422 cm⁻¹, and where such bonds swing, as in a molecular ion, this method can overstate four-phonon scattering. Without four-phonon scattering, whose calculated rates are unsure once they are so high, the mean width would be 5.2%. The fitted force constants give no imaginary phonon.", "Much of the heat would pass by tunnelling between modes, which this method overestimates in a crystal of weakly bound layers, chains or molecules. The solution itself came to 1.73 W/(m K), as a mean over directions. That and the figures below may be far off, and count as no values. In our tests, crystals that were too anharmonic mostly came out at 0.4 to 0.9 times their measured conductivities, but CuI at 4 times. The force constants were fitted to the forces in 142 randomly displaced supercells, with Born charges found by perturbation theory with r²SCAN.", "By direction, the solution came to 2.05 W/(m K) along a, 1.38 along b and 1.75 along c, and its principal values are 1.36, 1.62 and 2.21. The lowest lies 9° from b. The lowest isn't settled, since much of it is tunnelling between modes, which this method overestimates across weakly bound layers or chains.", "The heat capacity is 3.33 MJ/(m³ K). In displacements as large as classical thermal motion's, the cubic forces are 21% of the harmonic ones. The strongest bonds set that figure, which says little of a loosely held atom. Over all the modes, most of which carry little heat, the phonons' widths are on average 20.1% of their frequencies, and would be 5.2% without four-phonon scattering. Four-phonon collisions make 37% of the scattering of those that carry the heat.", "Half of the heat is carried by phonons below 44 cm⁻¹, and nine tenths below 220, in a spectrum that reaches 3422 and whose widest gap runs from 1716 to 2962. Half is carried by free paths of over 6.4 nm, in modes that hold 0.25% of the heat capacity. Half is carried by phonons that are faster than 2.9 km/s, and half by those that live longer than 2.0 ps. These medians follow whichever modes still carry the heat, so more scattering can raise them.", "By frequency, in steps of 50 cm⁻¹ from zero, the shares of the heat are 62, 21, 3, 3, 4 and 3%, with 4% above 300. By branch, counted from the lowest at each wavevector, the first 6 carry 27, 30, 21, 2, 1 and 1%, and the other 126 together 18%.", "These are the 8 modes with the largest shares of the heat on this mesh of 125 wavevectors, each with its number of equivalent wavevectors, its frequency, speed and lifetime, and their joint share: branch 3 at q = (0, 0, 1/5), ×2, 44 cm⁻¹, 6.4 km/s, 3.2 ps, 8.4%; branch 2 at q = (0, 1/5, 0), ×2, 33 cm⁻¹, 4.5 km/s, 3.3 ps, 5.5%; branch 2 at q = (0, 0, 1/5), ×2, 24 cm⁻¹, 3.3 km/s, 7.4 ps, 5.2%; branch 1 at q = (0, 0, 1/5), ×2, 20 cm⁻¹, 3.0 km/s, 9.0 ps, 5.2%; branch 3 at q = (1/5, 0, 0), ×2, 62 cm⁻¹, 5.8 km/s, 1.2 ps, 4.1%; branch 2 at q = (1/5, 0, 0), ×2, 37 cm⁻¹, 3.4 km/s, 2.7 ps, 3.2%; branch 3 at q = (0, 1/5, −1/5), ×2, 56 cm⁻¹, 4.5 km/s, 2.0 ps, 3.2%; branch 1 at q = (0, 1/5, 0), ×2, 25 cm⁻¹, 2.6 km/s, 5.7 ps, 3.1%. The modes nearest Γ also stand for the longer waves that the mesh misses, so their shares, and those of the lowest frequencies, depend on the mesh. The four-phonon rates are sampled at random, so the lifetime and share of a mode that is scattered mostly that way can be far off.", "It would be 22% higher without four-phonon scattering, the same with one isotope of each element, and the same by relaxation times, which treat every collision as resisting the flow. Tunnelling between modes gives 78% of it, or 1.3 W/(m K), which is left out of the shares of the heat above. Our own correction for the longest sound waves, which phono3py's mesh samples poorly, gives 5% of the conductivity. In grains of 100 nm, whose walls scatter every phonon, it is 1.69 W/(m K), or 98% as much. That includes 1.3 W/(m K) of tunnelling, which was calculated again with the walls' scattering added to the modes' widths. Of the heat in those grains, tunnelling aside, half is carried below 44 cm⁻¹ and nine tenths below 231, and the lowest three branches carry 76%. Tunnelling isn't calculated again for the mean values without four-phonon scattering and with one isotope of each element, but is held at 1.3 W/(m K).", "By the fitted force constants, the lowest optical mode at Γ is 66 cm⁻¹, with 66% of its kinetic energy on O (17% on O4 and 15% on O7) and 26% on C (11% on C4); and the lowest mode of the waves that double the cell, at q = (0, 0, 1/2), is 42 cm⁻¹, moving the atoms mostly along b, with 68% of its kinetic energy on O (15% on O1 and 15% on O3) and 20% on C. A mode can be low because its atoms are heavy, so these shares needn't show which atom is held most loosely.", "At 600 K its phonons are strongly damped. Heat then also shifts their frequencies, which is left out, and can change the value by a third or more. The widths and the four-phonon share may be too high, and the conductivity too low, since the crystal has stiff bonds, with phonons up to 3422 cm⁻¹, and where such bonds swing, as in a molecular ion, this method can overstate four-phonon scattering. Hydrogen's zero-point motion is large, and its effect on the force constants is left out. In our test, r²SCAN gave LiH 1.5 times its measured conductivity, and NaH 3 times a pressed pellet's.", "A separate calculation of its harmonic spectrum, by frozen waves, found no imaginary mode at its own wavevectors."]}, "run_times": {"this_property": ["Drawing of randomly displaced supercells: 15 s on 4 vCPUs (AMD EPYC).", "r²SCAN+rVV10 single point, 146 runs: from 6 s (132 atoms, 4 k-points) to 41 s (220 atoms, 4 k-points) on 16 vCPUs, summing to 38 min.", "r²SCAN DFPT permittivity and Born charges with their ground state (44 atoms, 36 k-points, further k-points of its own for the field's response): 34 s on 16 vCPUs (Intel Xeon).", "phono3py and FourPhonon, phonon Boltzmann transport with three-phonon scattering and randomly sampled four-phonon processes, after a fit of force constants to given forces (44 atoms, 125 three-phonon q-points): 70 min on 16 vCPUs (Intel Xeon).", "Together these used 29 vCPU-hours."]}}